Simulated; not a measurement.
{"formula": "LaNiIn3", "space_group": "I4mm", "property": "electric field gradients and quadrupole couplings", "method": {"name": "r²SCAN", "program": "our DFT code", "known_error": "In our tests on 74 crystals, 83 quadrupole couplings of various elements lay typically 10% from the measured ones, and within 25% four times in five, though small ones can be far off."}, "notes": ["The gradients are for atoms at rest. Vzz is the tensor's principal value of largest size. A coupling is the size of eQVzz/h, for the isotope's tabulated quadrupole moment Q (Stone, IAEA, INDC(NDS)-0833, 2021). A site's number counts its element's sites in the structure's order.", "Spin–orbit coupling is left out, which can move the gradients at and beside In. In our tests it moved some heavy elements' by next to nothing, and Bi's in Bi₂Se₃ by over half.", "The gradient at Ni is less sure than the known error says. In our repeats of gradients over 0.3 × 10²¹ V/m² that passed our other checks, our DFT code's and VASP's sizes differed by over a quarter at 17 of 48 sites of Ni and 12 of 44 of Ir, against 4% of all others."], "caution": "Some of these results are doubtful; see the notes after them.", "values": {"sites": {"La": {"Vzz_1e21_V_per_m2": 5.94, "asymmetry": 0.0, "isotope": "139La", "quadrupole_coupling_size_MHz": 29.6, "highest_NQR_line_MHz": 6.34}, "Ni": {"Vzz_1e21_V_per_m2": 0.36, "asymmetry": 0.0, "isotope": "61Ni", "quadrupole_coupling_size_MHz": 1.42, "highest_NQR_line_MHz": 0.712}, "In1": {"Vzz_1e21_V_per_m2": -1.76, "asymmetry": 0.0, "Vzz_axis": "along c (towards a neighbouring Ni)", "isotope": "115In", "quadrupole_coupling_size_MHz": 32.9, "highest_NQR_line_MHz": 5.48}, "In2": {"Vzz_1e21_V_per_m2": 13.3, "asymmetry": 0.25, "Vzz_axis": "at right angles to c", "isotope": "115In", "quadrupole_coupling_size_MHz": 249, "highest_NQR_line_MHz": 41.3}}}, "structure": {"cell": {"a": 4.606, "c": 11.117}, "sites": [["La", "2a", 0, 0, 0], ["Ni", "2a", 0, 0, 0.3588], ["In", "2a", 0, 0, 0.5809], ["In", "4b", 0, 0.5, 0.2585]], "relaxed_in": "r²SCAN", "starting_structure": "a calculated one from the Open Quantum Materials Database"}, "ground_state": {"method": "r²SCAN", "program": "our DFT code", "energy_above_hull_meV_per_atom": 5, "magnetic_order": "none"}, "notes_on_the_results": {"notes": ["By Löwdin's projections, In1's p orbital along the axis of Vzz holds 0.72 electrons, and the two across it 0.73 each on average; In2's p orbital along the axis of Vzz holds 0.61 electrons, and the two across it 0.79 each on average. These counts move charge from anions to cations, so they compare only between sites with like neighbours, and to about 0.03 electron. In our tests an imbalance of under 0.2 electron followed the gradient poorly.", "At La and Ni, a coarser mesh of k-points may change the gradient by up to a quarter, or by 0.04 × 10²¹ V/m² where it is small."]}, "run_times": {"this_property": ["Our DFT code, r²SCAN single point with electric field gradients (5 atoms, 3,888 k-points): 16 s on 16 vCPUs (AMD EPYC).", "Our DFT code, r²SCAN single point with electric field gradients (5 atoms, 1,600 k-points): 48 s on 4 vCPUs (Intel Xeon).", "Our DFT code, r²SCAN single point (5 atoms, 864 k-points): 28 s on 4 vCPUs (Intel Xeon).", "Together these used 9.3 vCPU-minutes."]}}